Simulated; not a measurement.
{"formula": "La4Mg", "space_group": "I4/m", "property": "plasma frequency and Fermi velocity", "method": {"name": "r²SCAN", "program": "The DFT code and BoltzTraP2 26.3.1", "known_error": "In our tests on 28 metals, its plasma frequencies missed the measured ones by 13% in the median and were mostly too high, most of all in the magnets Fe and FeSn, at 1.7 and 2.6 times the measured."}, "notes": ["BoltzTraP2 interpolated the bands from 1272 irreducible k-points. The sums over the Fermi surface are at 300 K, without spin–orbit coupling. The plasma frequency is Drude's, unscreened. All electrons are taken to have one mean free path λ, which isn't calculated. Correlations that make electrons heavier are left out."], "caution": "The crystal's structure or ground state is in some doubt; see the notes after the results.", "structure": {"cell": {"a": 8.193, "c": 5.09}, "sites": [["La", "8h", 0.1963, 0.3874, 0], ["Mg", "2a", 0, 0, 0]], "relaxed_in": "r²SCAN", "starting_structure": "a calculated one from the Alexandria database"}, "values": {"plasma_frequency_eV": 3.42, "rms_fermi_velocity_1e5_m_per_s": 3.57, "resistivity_times_mean_free_path_1e-16_ohm_m2": 15.7, "lowest_plasma_frequency_eV": 3.24, "highest_plasma_frequency_eV": 3.76, "resistivity_times_mean_free_path_along_best_axis_1e-16_ohm_m2": 13.1, "resistivity_times_mean_free_path_along_worst_axis_1e-16_ohm_m2": 17.4}, "ground_state": {"method": "r²SCAN", "program": "dft", "energy_above_hull_meV_per_atom": 38, "magnetic_order": "none"}, "notes_on_the_results": {"notes": ["The plasma frequency is 3.24 eV in the ab plane and 3.76 along c, with a root mean square of 3.42. On their own k-mesh, these sums have 1.20 states per eV and atom at the Fermi level.", "The resistivity times λ is 17.4 × 10⁻¹⁶ Ω m² in the ab plane and 13.1 along c, with a harmonic mean of 15.7.", "The remaining notes are on the crystal's structure and ground state.", "The crystal lies 38 meV per atom above another structure of this formula, one from the Materials Project in space group I4/mmm."]}, "run_times": {"this_property": ["r²SCAN single point with band energies, 2 runs (5 atoms, 256 k-points): 18 s (bands at 75 k-points) and 21 s (bands at 168 k-points) on 4 vCPUs (Intel Xeon).", "r²SCAN single point with band energies, 5 runs (5 atoms, 256 k-points): from 7 s (bands at 320 k-points) to 28 s (bands at 1,272 k-points) on 16 vCPUs, summing to 71 s.", "BoltzTraP2, band interpolation and Boltzmann transport, 4 runs (5 atoms, 6 bands): from 4 s (168 irreducible k-points) to 9 s (1,272 irreducible k-points) on 4 vCPUs (AMD EPYC), summing to 23 s.", "Together these used 23 vCPU-minutes."]}}